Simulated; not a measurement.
{"conductor": "Cu (fcc)", "grain_boundary": "asymmetric 52.2° boundary (3 -4 0)/(2 -11 10) (Σ75)", "guest": "O", "series": ["One O atom in each repeat of the asymmetric 52.2° boundary (3 -4 0)/(2 -11 10) (Σ75) of Cu (fcc)"], "method_of_the_energies": "Plane-wave PAW DFT in our DFT code, at 0 K, without vibrations or spin–orbit coupling. The periodic cell has 251 atoms, and two boundaries about 15 Å apart, which an inversion makes alike. r²SCAN relaxed its atoms (to 0.015 eV/Å, on a coarser mesh, and without the program's test for saddles) and its third vector. The energies are single points on a mesh of 20 k-points in the whole zone, in a single layer along the normal, with a Gaussian smearing of 0.15 eV extrapolated to none, and with the search for lower electronic states on. Those in PBEsol and RPBE are on r²SCAN's structures, scaled evenly to each method's own bulk volume. The plane waves fade out smoothly around 540 eV in r²SCAN, 510 eV in PBEsol and 510 eV in RPBE. The segregation energy is the cost of moving the guest to the boundary from the perfect crystal, so a negative one favours the boundary. In the perfect crystal the guest has the lowest of 3 forms that r²SCAN relaxed, in holes that a learned potential proposed or in an atom's place. That cell is fixed, and has 144 sites and 78 k-points. Any of the host's atoms that are gained or lost count at the bulk's energy. The clean boundary has the same cutoffs and k-points.", "method_of_the_resistance": "Landauer transmission at zero bias between two semi-infinite perfect crystals, from plane-wave PAW DFT in our DFT code, in r²SCAN, PBEsol and LAK (the meta-GGA of Lebeda, Aschebrock and Kümmel), all on one structure. The junction's potential comes from a slab of 379 atoms, with about 15 Å or more of each crystal, k-points that span 38 Å or more, a Gaussian smearing of 0.1 eV and no search for lower electronic states. Each crystal's potential comes from a bulk run of its own. The plane waves fade out smoothly around 540 eV in r²SCAN, 510 eV in PBEsol and 570 eV in LAK. The conductance per area, G, is averaged over the electrons' energies at 300 K, with the atoms at rest, and is summed over 62 inequivalent k-points in r²SCAN, on a fixed mesh of 12×10. With G₁ and G₂ the perfect crystals' ballistic conductances, the specific resistance is 1/G − (1/G₁ + 1/G₂)/2, a formula that takes the arriving electrons' directions to be randomised. 1 fΩ m² is 10⁻¹⁵ Ω m². The junction is one boundary of the periodic cell, cut midway to the next on each side, and not relaxed again. The program's second, refined self-consistent run was left out.", "structure_found_by": "The clean boundary is the lowest that r²SCAN relaxed after a search on learned potentials. The learned potential PET-MAD relaxed one O atom in each of 176 of the boundary's holes, which gave 96 unlike sites that lie within 4 Å of its plane and beside a disturbed atom. This series takes that potential's three lowest, and others spread evenly over its ranks. This one was number 87 from the lowest, and r²SCAN relaxed it, with no annealing. The guests repeat with the cell.", "tests": "For three lone O and C atoms at such boundaries in Ru and Cu, finer meshes at the boundary changed the segregation energy by at most 0.025 eV (2.5%). A finer sum over k-points, with 15 Å of each crystal in place of 11, changed the added resistance by at most 3% of itself. Thicker grains weren't tested with a guest. Without one, grains about 1.7 times as thick changed the resistance by 7% in MoSi2, by 4% in Cu and by under 2% in seven other conductors. On 15 ordered grain boundaries in 11 conductors, 25 Å of each crystal in the slab changed the resistance by at most 0.5%. As a second code, SIESTA with TBtrans repeated 21 of our smaller general boundaries and faults in PBEsol, on the same structures and by the same formula. Of those, 9 had guests, and all were drawn at random. Our DFT code's whole resistance differed from SIESTA's by a median 0.9%, and by at most 19%.", "lab_check": "We found no usable measurement of what a known amount of an impurity adds to a boundary's resistance. On elemental metals' clean boundaries this method missed its lab check, as in earlier studies, since real polycrystals resisted up to several times as much. These energies haven't been compared with measurements.", "geometry": {"chosen": "At random, from the boundaries with unlike planes on the two sides that fit a small periodic cell, are turned by over 15° and lie over 10° from a symmetric one, leaving out those near Σ3 to Σ11. It stands for a general boundary, but isn't a draw from a real film's.", "lower grain": {"plane": "(3 -4 0)", "along_x": "[4 3 1]"}, "upper grain": {"plane": "(2 -11 10)", "along_x": "[5 0 -1]"}, "disorientation_deg": 52.2, "that_smallest_equivalent_rotation's_axis_from_the_boundary's_normal_deg": 90, "sigma": 75, "largest_strain_of_either_grain_in_the_plane_percent": 0.0, "r²SCAN_lattice_constants_A": [3.576, 3.576, 3.576]}, "guests_per_nm2": 1.04, "segregation_energy_eV": {"r²SCAN": -0.23, "PBEsol": -0.22, "RPBE": -0.19}, "resistance": {"r²SCAN": {"specific_resistance_fOhm_m2": 0.308, "conductance_per_fOhm_m2": 0.8589, "perfect_crystal's_ballistic_conductance_per_fOhm_m2": 1.17, "percent_of_channels_reflected": 26.5, "percent_that_must_reflect_for_want_of_a_channel_at_the_same_wavevector_of_this_cell": 3.0, "change_in_the_resistance_on_every_other_k_point_percent": 0.7}, "PBEsol": {"specific_resistance_fOhm_m2": 0.306, "conductance_per_fOhm_m2": 0.8606, "perfect_crystal's_ballistic_conductance_per_fOhm_m2": 1.17, "percent_of_channels_reflected": 26.4, "percent_that_must_reflect_for_want_of_a_channel_at_the_same_wavevector_of_this_cell": 3.0, "change_in_the_resistance_on_every_other_k_point_percent": 0.7}, "LAK": {"specific_resistance_fOhm_m2": 0.315, "conductance_per_fOhm_m2": 0.8531, "perfect_crystal's_ballistic_conductance_per_fOhm_m2": 1.17, "percent_of_channels_reflected": 26.9, "percent_that_must_reflect_for_want_of_a_channel_at_the_same_wavevector_of_this_cell": 3.0, "change_in_the_resistance_on_every_other_k_point_percent": 0.4}}, "its_range_across_methods_as_percent_of_their_mean": 2.7, "resistivity_that_one_such_boundary_across_a_line_every_10_nm_would_add_uOhm_cm": {"r²SCAN": 3.08, "PBEsol": 3.06, "LAK": 3.15}, "the_clean_boundary": {"r²SCAN_energy_J_m2": 0.93, "specific_resistance_fOhm_m2": {"r²SCAN": 0.196, "PBEsol": 0.195, "LAK": 0.202}}, "added_resistance": {"fOhm_m2": {"r²SCAN": 0.112, "PBEsol": 0.111, "LAK": 0.113}, "as_percent_of_the_clean": {"r²SCAN": 57.3, "PBEsol": 57.0, "LAK": 56.0}, "agreement": "Every method has the resistance rise.", "fOhm_m2_on_every_other_k_point": {"r²SCAN": 0.112, "PBEsol": 0.111, "LAK": 0.113}}, "the_boundary": {"about": "In r²SCAN, against the perfect crystal with as many atoms. An atom is disturbed if its dozen or so nearest neighbours lie, as a root mean square, over 0.25 Å from their places on either side. Those counts, the distances and the holes are of the host's atoms alone. A guest's neighbours reach to 1.25 times its shortest bond to another element, allowing for the atoms' sizes.", "guests": [{"height_over_the_boundary's_plane_A": -3.6, "neighbours_A": [["Cu", 1.94], ["Cu", 1.94], ["Cu", 1.95], ["Cu", 1.97], ["Cu", 2.01], ["Cu", 2.11]], "Voronoi_volume_A3": 7.9, "Bader_charge_e": -1.16}], "the_guest_in_the_bulk": {"sort": "an added atom", "neighbours_A": [["Cu", 1.96], ["Cu", 1.96], ["Cu", 1.97], ["Cu", 1.97], ["Cu", 1.97], ["Cu", 1.97]], "Voronoi_volume_A3": 7.6, "Bader_charge_e": -1.17}, "farthest_that_a_host_atom_moved_A": 0.51, "with_the_guests": {"repeat's_area_A2": 95.9, "excess_volume_A3_per_A2": 0.31, "disturbed_atoms_per_nm2": 39.6, "thickness_of_their_layer_A": 7.2, "change_in_pairs_within_3.05_A_per_nm2": {"Cu–Cu": -15.6}, "shortest_distances_A": {"Cu–Cu": {"here": 2.3, "in_the_bulk": 2.53}}, "roomiest_hole's_distance_to_its_atoms_A": {"here": 1.99, "in_the_bulk": 1.79}}, "clean": {"repeat's_area_A2": 95.9, "excess_volume_A3_per_A2": 0.21, "disturbed_atoms_per_nm2": 38.6, "thickness_of_their_layer_A": 5.9, "change_in_pairs_within_3.05_A_per_nm2": {"Cu–Cu": -10.4}, "shortest_distances_A": {"Cu–Cu": {"here": 2.29, "in_the_bulk": 2.53}}, "roomiest_hole's_distance_to_its_atoms_A": {"here": 2.0, "in_the_bulk": 1.79}}}, "structure": {"repeat_in_the_plane_A": [[9.1162, 0.0, 0.0], [2.1037, 10.5187, 0.0]], "lower_crystal": {"fills_the_heights_below_A": -0.179, "vectors_A": [[0.7012, 3.5062, 0.0], [-8.415, 3.5062, 0.0], [-2.4544, 0.4909, 0.3576]], "atoms_A": [["Cu", 0.0, 0.0, 0.0]]}, "atoms_between_A": [["Cu", 0.693, 3.5, -0.021], ["Cu", 0.0, 0.0, 0.0], ["Cu", 1.41, 7.018, 0.021], ["Cu", 8.068, 7.508, 0.355], ["Cu", 6.66, 0.489, 0.358], ["Cu", 7.366, 3.995, 0.358], ["Cu", 5.609, 7.998, 0.702], ["Cu", 4.201, 0.981, 0.721], ["Cu", 4.907, 4.487, 0.723], ["Cu", 2.447, 4.982, 1.057], ["Cu", 1.747, 1.467, 1.064], ["Cu", 3.155, 8.489, 1.084], ["Cu", 8.407, 1.957, 1.42], ["Cu", 9.125, 5.468, 1.447], ["Cu", 9.821, 8.987, 1.449], ["Cu", 6.658, 5.952, 1.765], ["Cu", 7.356, 9.48, 1.781], ["Cu", 5.956, 2.457, 1.787], ["Cu", 4.192, 6.45, 2.136], ["Cu", 3.5, 2.946, 2.148], ["Cu", 4.896, 9.962, 2.16], ["Cu", 1.045, 3.43, 2.464], ["Cu", 2.443, 10.444, 2.501], ["Cu", 1.762, 6.961, 2.545], ["Cu", 8.459, 7.432, 2.817], ["Cu", 7.732, 3.909, 2.853], ["Cu", 7.004, 0.436, 2.877], ["Cu", 5.869, 7.935, 3.155], ["Cu", 4.537, 0.933, 3.223], ["Cu", 5.237, 4.417, 3.237], ["Cu", 2.786, 4.919, 3.537], ["Cu", 2.098, 1.384, 3.563], ["Cu", 3.483, 8.42, 3.623], ["Cu", 8.733, 1.87, 3.923], ["Cu", 10.17, 8.923, 3.988], ["Cu", 9.506, 5.425, 3.989], ["Cu", 7.002, 5.739, 4.255], ["Cu", 6.301, 2.431, 4.289], ["Cu", 7.714, 9.525, 4.301], ["O", 7.283, 7.636, 4.558], ["Cu", 4.503, 6.376, 4.665], ["Cu", 3.873, 2.892, 4.672], ["Cu", 5.216, 9.856, 4.721], ["Cu", 1.356, 3.331, 4.897], ["Cu", 2.76, 10.393, 5.002], ["Cu", 2.136, 6.914, 5.148], ["Cu", 8.092, 3.887, 5.376], ["Cu", 7.271, 0.342, 5.455], ["Cu", 8.942, 7.386, 5.582], ["Cu", 4.843, 0.862, 5.698], ["Cu", 5.671, 4.501, 5.88], ["Cu", 3.054, 4.758, 5.966], ["Cu", 2.465, 1.331, 6.039], ["Cu", 6.097, 7.718, 6.094], ["Cu", 3.755, 8.416, 6.244], ["Cu", 8.962, 1.8, 6.421], ["Cu", 9.841, 5.352, 6.572], ["Cu", 10.427, 9.004, 6.609], ["Cu", 6.612, 2.368, 6.695], ["Cu", 7.925, 9.211, 7.021], ["Cu", 4.418, 6.256, 7.175], ["Cu", 1.563, 3.148, 7.264], ["Cu", 4.296, 3.065, 7.319], ["Cu", 5.503, 9.869, 7.339], ["Cu", 3.1, 10.446, 7.431], ["Cu", 7.769, 6.465, 7.531], ["Cu", 8.198, 3.929, 7.823], ["Cu", 2.176, 7.127, 7.833], ["Cu", 5.263, 0.784, 8.014], ["Cu", 7.699, 0.398, 8.19], ["Cu", 2.689, 4.819, 8.382], ["Cu", 5.815, 7.747, 8.487], ["Cu", 2.893, 1.516, 8.538], ["Cu", 6.011, 5.076, 8.577], ["Cu", 9.254, 8.221, 8.793], ["Cu", 6.373, 2.682, 9.018], ["Cu", 9.564, 5.694, 9.084], ["Cu", 3.602, 8.804, 9.202], ["Cu", 0.816, 3.243, 9.477], ["Cu", 0.93, 0.779, 9.574], ["Cu", 4.02, 6.355, 9.625], ["Cu", 7.197, 9.408, 9.703], ["Cu", 4.273, 3.735, 9.827], ["Cu", 7.469, 6.784, 10.004], ["Cu", 4.663, 1.328, 10.173], ["Cu", 7.791, 4.307, 10.265], ["Cu", 10.515, 9.762, 10.324], ["Cu", 1.849, 7.309, 10.412], ["Cu", 8.095, 1.809, 10.433], ["Cu", 4.98, 10.33, 10.76], ["Cu", 2.207, 4.84, 10.778], ["Cu", 5.398, 7.898, 10.932], ["Cu", 2.519, 2.305, 10.942], ["Cu", 5.699, 5.35, 11.151], ["Cu", 8.831, 8.335, 11.376], ["Cu", 6.436, 0.324, 11.41], ["Cu", 6.054, 2.878, 11.452], ["Cu", 9.204, 5.861, 11.613], ["Cu", 3.247, 8.875, 11.825], ["Cu", 9.53, 3.366, 11.883], ["Cu", 0.752, 0.852, 11.957], ["Cu", 3.608, 6.4, 12.087], ["Cu", 3.934, 3.889, 12.323], ["Cu", 6.755, 9.424, 12.336], ["Cu", 4.278, 1.39, 12.501], ["Cu", 7.096, 6.899, 12.523], ["Cu", 7.444, 4.421, 12.778], ["Cu", 10.257, 9.882, 12.879], ["Cu", 7.789, 1.897, 12.934], ["Cu", 1.496, 7.411, 12.966], ["Cu", 1.83, 4.922, 13.239], ["Cu", 4.638, 10.419, 13.361], ["Cu", 2.169, 2.419, 13.419], ["Cu", 5.008, 7.94, 13.441], ["Cu", 5.341, 5.438, 13.674], ["Cu", 5.688, 2.94, 13.905], ["Cu", 8.497, 8.443, 13.906], ["Cu", 6.052, 0.426, 13.909], ["Cu", 8.85, 5.955, 14.127], ["Cu", 9.183, 3.452, 14.359], ["Cu", 2.905, 8.958, 14.385], ["Cu", 0.428, 0.944, 14.424], ["Cu", 3.244, 6.466, 14.579], ["Cu", 3.579, 3.965, 14.821], ["Cu", 6.397, 9.486, 14.873], ["Cu", 3.928, 1.472, 14.936], ["Cu", 6.75, 6.979, 15.032]], "upper_crystal": {"fills_the_heights_above_A": 15.152, "vectors_A": [[9.1162, 0.0, 0.0], [2.1037, 10.5187, 0.0], [0.3506, -2.5011, 0.1192]], "atoms_A": [["Cu", 6.744, 6.982, 15.093]]}}, "run_times": ["relaxations of the guest in the boundary's holes, on the learned potential PET-MAD (251 atoms): 1,063 s on 32 vCPUs (AMD EPYC).", "r²SCAN relaxation of the boundary with its guest, in our DFT code (251 atoms): 16 s on one H200.", "r²SCAN single points of the grains' perfect crystals, in our DFT code, 2 runs (1 atoms): 8 to 14 s each on one H200.", "r²SCAN relaxation of the clean boundary, in our DFT code (249 atoms): 11 s on one H200.", "relaxations of the guest in the perfect crystal's holes, on the learned potential PET-MAD (145 atoms): 118 s on 16 vCPUs (AMD EPYC).", "r²SCAN relaxation of the guest in the perfect crystal, in our DFT code, 3 runs (144 to 145 atoms): 145 to 305 s each on 16 vCPUs (AMD EPYC).", "r²SCAN single point of the perfect supercell, in our DFT code (144 atoms): 45 s on 16 vCPUs (AMD EPYC).", "r²SCAN single point of the guest in the perfect crystal, in our DFT code (145 atoms): 108 s on one H200.", "r²SCAN single point of the perfect supercell, in our DFT code (144 atoms): 127 s on one H200.", "PBEsol relaxation of the bulk, in our DFT code (1 atoms): 6 s on 16 vCPUs (AMD EPYC).", "PBEsol single point of the guest in the perfect crystal, in our DFT code (145 atoms): 56 s on one H200.", "PBEsol single point of the perfect supercell, in our DFT code (144 atoms): 35 s on one H200.", "RPBE relaxation of the bulk, in our DFT code (1 atoms): 6 s on 16 vCPUs (AMD EPYC).", "RPBE single point of the guest in the perfect crystal, in our DFT code (145 atoms): 69 s on one H200.", "RPBE single point of the perfect supercell, in our DFT code (144 atoms): 41 s on one H200.", "r²SCAN single point of the bicrystal with its guests, in our DFT code (251 atoms): 97 s on one H200.", "PBEsol single point of the bicrystal with its guests, in our DFT code (251 atoms): 43 s on one H200.", "PBEsol single points of the grains' perfect crystals, in our DFT code (1 atoms): 14 s on one H200.", "RPBE single point of the bicrystal with its guests, in our DFT code (251 atoms): 47 s on one H200.", "RPBE single points of the grains' perfect crystals, in our DFT code (1 atoms): 12 s on one H200.", "r²SCAN single point of the bicrystal, in our DFT code (249 atoms): 128 s on one H200.", "PBEsol single point of the bicrystal, in our DFT code (249 atoms): 43 s on one H200.", "RPBE single point of the bicrystal, in our DFT code (249 atoms): 45 s on one H200.", "r²SCAN transmission in our DFT code, 2 runs (378 to 379 atoms): 236 to 238 s each on one H200.", "PBEsol transmission in our DFT code, 2 runs (378 to 379 atoms): 212 to 226 s each on one H200.", "LAK transmission in our DFT code, 2 runs (378 to 379 atoms): 264 to 278 s each on one H200.", "r²SCAN relaxation of the boundary with its guests taken out again, in our DFT code (249 atoms): 17 s on one H200."]}